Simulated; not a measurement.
{"formula": "BiMgTi(PO4)3", "space_group": "R3c", "property": "band gap", "method": {"name": "HSE06, without phonons or spin–orbit coupling, but for the values that name the coupling", "program": "dft", "known_error": "In our tests on 25 oxides of early transition metals to which it gave 2 to 4 eV, HSE06 missed the measured gap, mostly an edge of absorption, by 0.4 eV on average, and was usually too wide."}, "notes": ["The change that spin–orbit coupling makes to the gap is from HSE06 made self-consistent with it."], "values": {"band_gap_eV": 3.08, "gap_type": "direct", "valence_top_at": "Γ", "conduction_bottom_at": "Γ", "least_direct_gap_eV": 3.08, "band_gap_with_spin_orbit_eV": 3.06, "least_direct_gap_with_spin_orbit_eV": 3.06}, "structure": {"cell": {"a": 8.891, "c": 19.539}, "sites": [["Bi", "6a", 0, 0, -0.0018], ["Mg", "6a", 0, 0, 0.1604], ["Ti", "6a", 0, 0, 0.3161], ["P", "18b", 0.0063, 0.3226, 0.4192], ["O", "18b", 0.0075, 0.1907, 0.3649], ["O", "18b", 0.014, 0.2621, 0.4901], ["O", "18b", 0.1625, 0.4919, 0.7509], ["O", "18b", 0.1661, 0.0033, 0.7387]], "relaxed_in": "r²SCAN", "starting_structure": "a calculated one from the Materials Project"}, "ground_state": {"method": "r²SCAN", "program": "dft", "energy_above_hull_meV_per_atom": 102, "band_gap_eV": 2.13, "band_gap_with_spin_orbit_eV": 2.13, "magnetic_order": "none"}, "run_times": {"this_property": ["HSE06 single point with band energies, 2 runs (36 atoms): 19 s (2×2×2 k-mesh, bands at 1 k-point) and 3.1 min (3×3×3 k-mesh, bands at 3 k-points) on 16 vCPUs.", "HSE06+SOC single point with band energies (36 atoms, 2×2×2 k-mesh, bands at 1 k-point): 2.2 min on 32 vCPUs (Intel Xeon).", "Together these used 2.1 vCPU-hours."]}}